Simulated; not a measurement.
{"formula": "Hf4Ni3Al16", "space_group": "P4/mmm", "property": "plasma frequency and Fermi velocity", "method": {"name": "r²SCAN", "program": "The DFT code and BoltzTraP2 26.3.1", "known_error": "In our tests on 28 metals, its plasma frequencies missed the measured ones by 13% in the median and were mostly too high, most of all in the magnets Fe and FeSn, at 1.7 and 2.6 times the measured."}, "notes": ["BoltzTraP2 interpolated the bands from 942 irreducible k-points. The sums over the Fermi surface are at 300 K, without spin–orbit coupling. The plasma frequency is Drude's, unscreened. All electrons are taken to have one mean free path λ, which isn't calculated. Correlations that make electrons heavier are left out."], "structure": {"cell": {"a": 5.848, "c": 10.763}, "sites": [["Hf", "4i", 0, 0.5, 0.1884], ["Ni", "1a", 0, 0, 0], ["Ni", "2e", 0, 0.5, 0.5], ["Al", "2g", 0, 0, 0.2158], ["Al", "2h", 0.5, 0.5, 0.1957], ["Al", "4j", 0.2775, 0.2775, 0], ["Al", "8r", 0.2555, 0.2555, 0.378]], "relaxed_in": "r²SCAN", "starting_structure": "a calculated one from the Alexandria database"}, "values": {"plasma_frequency_eV": 3.82, "rms_fermi_velocity_1e5_m_per_s": 4.95, "resistivity_times_mean_free_path_1e-16_ohm_m2": 18.0, "lowest_plasma_frequency_eV": 3.14, "highest_plasma_frequency_eV": 4.12, "resistivity_times_mean_free_path_along_best_axis_1e-16_ohm_m2": 15.9, "resistivity_times_mean_free_path_along_worst_axis_1e-16_ohm_m2": 24.2}, "ground_state": {"method": "r²SCAN", "program": "dft", "energy_above_hull_meV_per_atom": 101, "magnetic_order": "none"}, "notes_on_the_results": {"notes": ["The plasma frequency is 4.12 eV in the ab plane and 3.14 along c, with a root mean square of 3.82. On their own k-mesh, these sums have 0.36 states per eV and atom at the Fermi level.", "The resistivity times λ is 15.9 × 10⁻¹⁶ Ω m² in the ab plane and 24.2 along c, with a harmonic mean of 18.0."]}, "run_times": {"this_property": ["r²SCAN single point with band energies, 9 runs (23 atoms, 128 k-points): from 22 s (bands at 30 k-points) to 62 s (bands at 942 k-points) on 16 vCPUs (Intel Xeon), summing to 6.2 min.", "BoltzTraP2, band interpolation and Boltzmann transport, 5 runs (23 atoms, 9 bands): from 3 s (30 irreducible k-points) to 8 s (942 irreducible k-points) on 4 vCPUs (AMD EPYC), summing to 21 s.", "Together these used 1.7 vCPU-hours."]}}